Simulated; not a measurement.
{"property": "adsorption energy", "adsorbate": "HNiPr2", "adsorbate_name": "diisopropylamine", "adsorbate_formula": "C6H15N", "surface": "α-cristobalite SiO₂(101) with 4.9 single silanols per nm²", "series": ["Adsorption of the secondary amines on α-cristobalite SiO₂(101) with 4.9 single silanols per nm², changing the alkyl groups"], "definition": "The energy of the slab with one adsorbate, less those of the relaxed clean slab and the free adsorbate, so that a negative one means binding. It has no zero-point, thermal or spin–orbit term.", "method": "Plane-wave PAW DFT, with a dipole correction and Gaussian smearing of 0.01 eV, extrapolated to none. r²SCAN+rVV10 relaxed the slabs at a cutoff of 570 eV with the Γ point. rev-vdW-DF2, RPBE-D3, HSE06-D3 and ωB97M-V are self-consistent single points on those structures, at 510 eV (570 for ωB97M-V). D3 is the dftd3 library's, with zero damping for RPBE and Becke–Johnson damping for HSE06. The free adsorbate is in a box, at Γ, relaxed from a conformer that the learned potential OrbMol chose. The DFT code's cutoffs are the middle of a smooth edge, and its single points have its search for lower electronic states. The slab's runs have no spin, and that with the adsorbate was tested for a magnetic state.", "slab": "The slab was cut from the bulk crystal, with two sheets of tetrahedra. Its lowest layers are held at the bulk's places, and their cut bonds are capped with H. Its top was annealed with the learned potential PET-MAD-S 1.6, and r²SCAN+rVV10 then chose among several forms. Its cell has 64 O, 32 Si and 16 H, and one adsorbate on one side, which is 0.61 per nm².", "search": "The learned potential PET-MAD with D3 and another learned potential proposed poses from 240 starts and 48 further moves. DFT took a few steps in 10 trials, and went on to relax 5. The search was for the whole molecule, and didn't look for its reactions, whose products may lie much lower. Starts were put in contact, so a barrier may lie between the gas and a structure here.", "known_errors": "Against 14 measured energies of small molecules on hydroxylated silica, r²SCAN+rVV10 failed our check. It missed them by 0.51 eV on average (95% of their mean), mostly binding too strongly, and changes between like cases by 0.30 eV (326%). The other methods' errors in the energies were 83% in rev-vdW-DF2, 78% in RPBE-D3, 101% in HSE06-D3 and 93% in ωB97M-V. All but one of those cases set a powder against the best site of a small patch of glass, which has deep hollows and strained Si. They leave out additions across a Si–O bond, by a rule made after the first results. On quartz, the one crystal, r²SCAN+rVV10's error was 5%. In 76 adsorptions of molecules on silicon and, less often, its oxide and nitride, mostly weak ones, the mean differences from our values corrected to CCSD(T) were 8% (0.05 eV) for r²SCAN+rVV10, 10% for rev-vdW-DF2, 12% for ωB97M-V, 15% for RPBE-D3 and 17% for HSE06-D3. In 70 random cases, two searches that were at least as thorough as this one differed by over 0.05 eV in five (by up to 1.2 eV, or about 50%), and in a sixth only one of them found a minimum with the molecule whole. So a lower structure is missed in a few per cent or more. In 25 cases, 1.3 to 2 times the area moved the energy by 0.02 eV on average (1%), and 0.19 at most. In 27 cases on nine crystalline faces, a slab half as thick again moved it by 0.01 eV on average (1%) and 0.08 at most, but on rutile TiO₂(110) the thickness moved it by up to 0.3 eV (12%).", "adsorption_energy_eV": {"r²SCAN+rVV10": -1.02, "rev-vdW-DF2": -0.95, "RPBE-D3": -0.97, "HSE06-D3": -1.02, "ωB97M-V": -0.98}, "agreement": "The 5 functionals agree on the sign. They span 0.07 eV, or 7% of r²SCAN+rVV10's value.", "log10_of_the_desorption_rate_per_s": {"about": "Only an estimate, which takes the binding energy for the barrier. Its prefactor of 1e16 per second is assumed, and could be off by two or three powers of ten. Each 0.1 eV of error in the energy is about another, and r²SCAN+rVV10 mostly binds too strongly, so the true rate is probably higher, and may lie outside the range. A reaction may come first.", "150 °C": {"r²SCAN+rVV10": 4, "range_over_the_functionals": [4, 5]}, "300 °C": {"r²SCAN+rVV10": 7, "range_over_the_functionals": [7, 8]}}, "in_r²SCAN+rVV10": {"geometry": {"about": "A bond here is a distance within 0.4 Å of the sum of two covalent radii, or 0.3 Å with H.", "binding": "No atom of it is within bonding distance of the surface. It accepts 1 hydrogen bond.", "hydrogen_bonds_ang": [{"surface O–H···N": 1.58}], "height_of_its_lowest_C_over_the_outermost_O_ang": 1.39, "its_most_changed_bonds_free_and_adsorbed_ang": {"C–N": [[1.464, 1.484], [1.462, 1.479]]}, "largest_move_in_the_slab_but_for_H_ang": {"O": 0.3}, "shortest_distance_to_its_periodic_images_ang": 6.95}, "parts_of_the_energy_eV": {"straining_the_slab": 0.27, "straining_the_adsorbate": 0.03, "joining_the_two_in_those_shapes": -1.32}, "rVV10's_term_within_the_whole_eV": -0.37, "bader_charges_e": {"net_on_the_adsorbate's_atoms": 0.11, "at_its_closest_bonds_before_and_after": {"surface H (which had bonds to 1 O)": [0.62, 0.63], "adsorbate N (which had bonds to 2 C and 1 H)": [-1.04, -1.05]}}, "dipole_of_the_free_adsorbate_debye": 0.85, "shift_of_the_vacuum_level_on_adsorption_eV": -0.56, "structure": {"about": "In Å, from the slab's nearest atom, with z along the outward normal.", "cell_ang": [[12.857, 0.0, 0.0], [-2.052, 12.692, 0.0], [0.0, 0.0, 29.0]], "adsorbate": ["C -1.10 -2.99 2.11", "C -0.39 -2.13 1.06", "C 1.04 -2.61 0.85", "N -0.33 -0.68 1.38", "C -1.55 -0.05 1.95", "C -1.19 1.37 2.36", "C -2.67 -0.07 0.93", "H -1.05 -4.04 1.81", "H -2.15 -2.72 2.23", "H -0.60 -2.89 3.08", "H -0.94 -2.23 0.12", "H 1.05 -3.63 0.49", "H 1.56 -1.98 0.12", "H 1.59 -2.57 1.79", "H 0.43 -0.54 2.04", "H -1.87 -0.60 2.84", "H -2.06 1.86 2.81", "H -0.38 1.39 3.08", "H -0.89 1.95 1.49", "H -2.93 -1.08 0.61", "H -3.57 0.38 1.35", "H -2.39 0.50 0.05"], "nearest_atoms_of_the_slab": ["H 0.00 0.00 0.00", "H 0.14 2.64 -0.57", "O 0.87 -1.74 -2.37", "O 0.17 0.44 -0.93", "H 3.59 -0.42 -0.47", "O -2.82 1.38 -2.46", "O -3.99 -0.97 -1.89", "O -0.15 3.56 -0.59", "O -0.28 -4.10 -1.88", "O 4.00 -2.84 -0.87", "H -2.43 3.42 -0.57", "Si -2.95 -0.19 -2.86", "O -1.84 -5.84 -0.54", "O -1.48 -0.82 -2.67", "O -3.35 3.44 -0.87", "Si 0.03 -0.35 -2.32", "O 2.24 -3.90 -2.55", "Si 0.77 -3.29 -2.80", "O -5.56 -2.72 -0.56", "O 3.81 0.52 -0.48", "Si -3.62 2.77 -2.33", "H 4.91 -2.79 -0.55", "H -1.51 -6.74 -0.41", "Si -5.26 -1.97 -1.98", "Si -1.53 -5.13 -1.97", "Si 3.79 -3.54 -2.33", "H -5.32 -3.65 -0.50", "O -2.86 -4.29 -2.32"]}}, "orbital_levels_from_the_vacuum_eV": {"about": "A thin slab's edges differ from a thick crystal's, and may be those of either face. An empty level within 1.2 eV of the vacuum is left out.", "r²SCAN+rVV10": {"clean_slab_over_the_whole_zone": {"highest_filled": -8.31, "lowest_empty": -1.59}, "free_adsorbate": {"highest_filled": -5.2}, "with_the_adsorbate_on_the_mesh": {"highest_filled": -6.31, "shares_of_those_on_the_adsorbate": [0.78]}}, "HSE06": {"clean_slab_over_the_whole_zone": {"highest_filled": -9.17, "lowest_empty": -1.4}, "free_adsorbate": {"highest_filled": -5.95}, "with_the_adsorbate_on_the_mesh": {"highest_filled": -7.02, "shares_of_those_on_the_adsorbate": [0.79]}}}, "runs_below": "They are those on the slab with its adsorbate, and any that ran out of memory. The references' had like inputs, and are left out with their warnings. The first steps were stopped after six on purpose, which the DFT code can call a failure.", "run_times": ["relaxations with a learned potential, and not DFT (134 atoms): 40 s on one shared H100.", "search for poses with the learned potential PET-MAD-S 1.6.0 and D3 (134 atoms): 2,243 s on 16 vCPUs (AMD EPYC).", "r²SCAN+rVV10 first steps from several poses in the DFT code, 3 runs (134 atoms): 254 to 488 s each on 8 vCPUs (AMD EPYC).", "r²SCAN+rVV10 relaxation, 5 runs (134 atoms): 38 to 651 s each on 8 vCPUs (AMD EPYC, Intel Xeon).", "r²SCAN+rVV10 single point, 2 runs (134 atoms): 136 to 264 s each on 8 vCPUs (AMD EPYC).", "rev-vdW-DF2 and RPBE single points (134 atoms): 42 s on 8 vCPUs (AMD EPYC).", "HSE06 single point (134 atoms): 14 s on one H200.", "ωB97M-V single point (134 atoms): 20 s on one H200."]}